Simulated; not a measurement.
{"formula": "CaYRhGe2", "space_group": "C2/m", "property": "electric field gradients and quadrupole couplings", "method": {"name": "r²SCAN", "program": "dft", "known_error": "In our tests on 74 crystals, 83 quadrupole couplings of various elements lay typically 10% from the measured ones, and within 25% four times in five, though small ones can be far off."}, "notes": ["The gradients are for atoms at rest. Vzz is the tensor's principal value of largest size. A coupling is the size of eQVzz/h, for the isotope's tabulated quadrupole moment Q (Stone, IAEA, INDC(NDS)-0833, 2021). A site's number counts its element's sites in the structure's order."], "caution": "Some of these results are doubtful; see the notes after them.", "structure": {"cell": {"a": 10.657, "b": 4.259, "c": 10.418, "beta": 117.36}, "sites": [["Ca", "4i", 0.0046, 0, 0.3315], ["Y", "4i", 0.1863, 0, 0.1163], ["Rh", "4i", 0.2775, 0, 0.6575], ["Ge", "4i", 0.3459, 0, 0.4415], ["Ge", "4i", 0.4798, 0, 0.1128]], "relaxed_in": "r²SCAN", "starting_structure": "a calculated one from the Open Quantum Materials Database"}, "values": {"sites": {"Ca": {"Vzz_1e21_V_per_m2": -1.79, "asymmetry": 0.53, "Vzz_axis": "along a (towards a neighbouring Rh)", "isotope": "43Ca", "quadrupole_coupling_size_MHz": 1.77, "highest_NQR_line_MHz": 0.367}, "Y": {"Vzz_1e21_V_per_m2": -3.19, "asymmetry": 0.69}, "Rh": {"Vzz_1e21_V_per_m2": 5.3, "asymmetry": 0.35}, "Ge1": {"Vzz_1e21_V_per_m2": -9.64, "asymmetry": 0.98, "isotope": "73Ge", "quadrupole_coupling_size_MHz": 45.7, "highest_NQR_line_MHz": 6.99}, "Ge2": {"Vzz_1e21_V_per_m2": 9.51, "asymmetry": 0.09, "isotope": "73Ge", "quadrupole_coupling_size_MHz": 45.1, "highest_NQR_line_MHz": 7.51}}}, "ground_state": {"method": "r²SCAN", "program": "dft", "energy_above_hull_meV_per_atom": 49, "magnetic_order": "none"}, "notes_on_the_results": {"notes": ["At Y, Rh, Ge1 and Ge2, a coarser mesh of k-points may change the gradient by up to a quarter, or by 0.04 × 10²¹ V/m² where it is small.", "Where the asymmetry is near 1, Vzz's sign and axis say little."]}, "run_times": {"this_property": ["r²SCAN single point with electric field gradients, 2 runs (10 atoms): 19 s (960 k-points) and 49 s (2,304 k-points) on 16 vCPUs (AMD EPYC)."]}}